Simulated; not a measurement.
{"formula": "LaMg6Sn2", "space_group": "P4/mmm", "property": "Mössbauer parameters", "of": {"nucleus": "119Sn"}, "method": {"name": "r²SCAN", "program": "dft", "known_error": "In our tests its isomer shifts missed 27 measured ones by 0.12 mm/s on average, and its splittings were typically a quarter off, and too large for tin(II)."}, "notes": ["The parameters are for atoms at rest. Velocities are for the γ ray of 23.87 keV. The splitting has the sign of eQVzz, for the excited level's tabulated quadrupole moment Q of −132 mb (Stone, IAEA, INDC(NDS)-0833, 2021).", "The isomer shift is against CaSnO₃ or SnO₂, from the density at the nucleus by a straight line that is fitted to the measured shifts of 27 sites. How well it ranks similar crystals hasn't been tested.", "Spin–orbit coupling is left out, which can move the gradients at and beside Sn. In our tests it moved some heavy elements' by next to nothing, and Bi's in Bi₂Se₃ by over half."], "values": {"sites": {"Sn": {"isomer_shift_mm_per_s": 1.98, "quadrupole_splitting_mm_per_s": -1.25, "Vzz_1e21_V_per_m2": 15.1, "asymmetry": 0, "Vzz_axis": "along c (towards a neighbouring Sn)"}}}, "structure": {"cell": {"a": 4.528, "c": 10.937}, "sites": [["La", "1a", 0, 0, 0], ["Mg", "1b", 0, 0, 0.5], ["Mg", "1d", 0.5, 0.5, 0.5], ["Mg", "4i", 0, 0.5, 0.2957], ["Sn", "2h", 0.5, 0.5, 0.1308]], "relaxed_in": "r²SCAN", "starting_structure": "a calculated one from the Alexandria database"}, "ground_state": {"method": "r²SCAN", "program": "dft", "energy_above_hull_meV_per_atom": 48, "magnetic_order": "none"}, "notes_on_the_results": {"notes": ["By Löwdin's projections, Sn's valence shell holds 1.57 s and 3.68 p electrons, of which the p orbital along the axis of Vzz holds 1.08 electrons, and the two across it 1.30 each on average. These counts move charge from anions to cations, so they compare only between sites with like neighbours, and to about 0.03 electron. In our tests such counts followed large changes of a gradient, but not always those of about 10%. In a few test crystals an s electron was worth about +3.6 mm/s of shift, and a p electron −0.4."]}, "run_times": {"this_property": ["r²SCAN single point with electric field gradients (9 atoms, 1,690 k-points): 14 s on 16 vCPUs (AMD EPYC).", "r²SCAN single point with electric field gradients (9 atoms, 784 k-points): 22 s on 4 vCPUs (AMD EPYC).", "r²SCAN single point (9 atoms, 384 k-points): 17 s on 4 vCPUs (AMD EPYC).", "Together these used 6.3 vCPU-minutes."]}}